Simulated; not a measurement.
{"material": "amorphous La₅₉Hf₄₁ oxynitride with 28% N", "nominal_atomic_percent": {"Hf": 16.43, "La": 23.64, "N": 16.78, "O": 43.15}, "how_its_cells_were_made": "The learned potential PET-MAD-S 1.6 cooled 6 melts of about 100 atoms (starting temperature 4400 to 4500 K) at 97 to 99 K/ps, with its pressure corrected to DFT's, to 45% of their starting temperature, and then to 300 K in a few ps. VASP, in r²SCAN+rVV10 without spin, then relaxed each glass's atoms and volume at 0 K. Springs kept the hot anions from pairing. So fast a quench leaves more disorder than a real glass has, and the composition may really crystallise or unmix.", "cell": "Number 5 of 6. One cell's values scatter about the glass's.", "atoms_in_the_cell": {"Hf": 16, "La": 23, "N": 17, "O": 41}, "structure": {"method": "A learned potential's quench, last relaxed in r²SCAN+rVV10 by our DFT code.", "cubic_cell_side_angstrom": 11.539, "positions_angstrom": {"Hf": [[0.32, 6.61, 1.77], [9.06, 8.23, 4.07], [10.27, 10.99, 4.39], [10.31, 9.38, 1.36], [3.16, 6.52, 4.09], [5.91, 7.61, 4.49], [6.52, 8.72, 10.06], [4.87, 6.13, 10.33], [8.17, 1.79, 5.84], [10.09, 4.03, 1.1], [3.86, 3.64, 8.87], [10.92, 0.44, 7.33], [6.46, 5.97, 1.75], [1.88, 4.32, 6.28], [5.88, 0.4, 8.68], [1.06, 11.51, 1.38]], "La": [[1.31, 6.01, 9.79], [1.9, 9.84, 4.33], [0.7, 9.87, 9.77], [4.58, 0.49, 0.11], [9.06, 0.16, 10.38], [6.94, 9.43, 1.72], [10.24, 3.91, 7.95], [2.9, 0.94, 6.98], [7.53, 1.87, 2.49], [7.11, 5.92, 7.74], [1.25, 1.92, 10.04], [5.79, 11.1, 5.38], [8.62, 5.16, 4.29], [5.45, 3.87, 5.1], [11.42, 7.15, 6.54], [3.54, 8.39, 1.21], [11.33, 2.67, 4.2], [3.23, 1.64, 3.4], [8.53, 9.46, 7.41], [3.64, 7.73, 7.37], [7.14, 3.54, 10.75], [9.25, 6.74, 10.69], [3.12, 4.39, 1.28]], "N": [[4.83, 7.04, 2.68], [5.66, 6.15, 5.77], [6.88, 1.08, 7.17], [6.52, 1.72, 4.51], [2.16, 6.33, 5.92], [5.66, 4.53, 9.23], [8.97, 9.92, 2.94], [3.98, 1.61, 9.17], [1.92, 7.41, 2.79], [5.37, 7.57, 8.93], [0.44, 0.04, 5.44], [7.5, 7.1, 3.23], [10.32, 10.42, 8.59], [10.99, 10.97, 0.18], [10.29, 7.4, 2.64], [6.49, 7.18, 0.02], [7.21, 10.42, 9.13]], "O": [[6.71, 4.28, 3.05], [4.62, 10.85, 7.43], [1.32, 3.74, 8.15], [8.41, 5.1, 0.84], [8.11, 7.72, 8.99], [3.34, 5.77, 8.8], [1.21, 0.27, 8.34], [9.35, 1.2, 3.94], [4.13, 2.31, 1.46], [9.33, 2.44, 0.23], [5.3, 4.78, 0.47], [6.66, 1.26, 10.53], [11.41, 4.64, 5.82], [3.75, 3.46, 6.84], [5.19, 9.73, 11.42], [3.56, 11.49, 4.89], [3.43, 4.52, 3.76], [10.86, 6.2, 8.55], [9.51, 3.55, 2.94], [3.97, 8.42, 4.93], [1.52, 8.12, 8.38], [11.13, 5.36, 11.45], [2.55, 3.81, 10.59], [2.76, 10.72, 2.25], [8.68, 9.22, 0.14], [7.91, 3.84, 6.17], [2.15, 0.01, 11.19], [3.11, 6.55, 11.45], [6.16, 0.01, 1.97], [1.12, 1.75, 2.19], [1.92, 2.63, 5.15], [0.11, 8.06, 0.22], [10.19, 2.2, 6.38], [8.54, 4.77, 9.38], [0.12, 10.34, 2.8], [9.18, 11.36, 6.12], [10.59, 1.77, 9.02], [10.56, 9.06, 5.27], [9.05, 6.89, 5.87], [7.11, 9.11, 5.2], [0.37, 4.62, 2.23]]}}, "density": {"method": "The volume that VASP's r²SCAN+rVV10 gave after the learned potential's quench.", "known_error": "It was 4% from the measured density (root mean square) in 45 oxide glasses and dense films.", "g_per_cm3": 7.51}, "thermal_conductivity": {"method": "Calculated by the harmonic theory of Allen and Feldman, in r²SCAN+rVV10 without spin, by our plane-wave PAW DFT code. That relaxed the cell's atoms again at its volume, to 0.003 eV/Å, and found its force constants by perturbation theory, at 500 eV and Γ. They were interpolated to 4×4×4 wavevectors, with the long-ranged forces of the Born charges. A mode's diffusivity sums its couplings to the others by the heat flux, and we gave that sum's delta function a Gaussian's standard deviation of 0.91 meV, which is four spacings of the lower half of the modes. The modes have Bose–Einstein statistics, and the structure is frozen at every temperature. Anharmonicity, the long free paths of sound waves, any electrons' heat and a film's interfaces are left out.", "known_error": "It usually reads low, and it failed its check on films. For about 55 bulk oxide glasses at room temperature, it gave a median 0.8 of the measured value, and 0.65 to 1.1 for eight in ten. About a quarter of those were measured as diffusivities, which we multiplied by our own heat capacities. For 19 oxide and nitride films the median was 0.8 too, but that range was 0.5 to 1.6, and it predicted the changes between one laboratory's films no better than assuming none. In–Zn and In–Ga–Zn oxides read 0.45 to 0.75, and no oxide of Hf or Zr could be checked. Other temperatures are nearly unchecked, and the cold values can be much lower still, as Si₃N₄'s was at 100 K.", "at_300_k_w_per_m_k": 0.698, "along_x_y_and_z_at_300_k_w_per_m_k": [0.703, 0.674, 0.717], "by_temperature_w_per_m_k": {"100 K": 0.393, "150 K": 0.514, "200 K": 0.6, "250 K": 0.658, "300 K": 0.698, "400 K": 0.747, "500 K": 0.772, "600 K": 0.788}}, "dielectric_response": {"method": "Perturbation theory in r²SCAN+rVV10 by our DFT code, on a shifted 2×2×2 mesh, with the ions' part from the harmonic modes at Γ. One soft mode can dominate that part in a cell.", "known_error": "These weren't themselves checked against measurements. In 356 oxide cells both constants were a median 2% above those of a method in VASP, whose static constant erred by about 25% against measured oxides. That one was 1.6 to 1.8 times too high for five of nine films with much La or Zr, and only 0.4 to 0.6 of the four highest measured constants, those of Nb₂O₅, SrTa₂O₆, LaLuO₃ and a bismuth borate.", "electronic_dielectric_constant": 5.1, "static_dielectric_constant": 28.6, "mean_born_charges_e": {"Hf": 4.32, "La": 4.15, "N": -3.23, "O": -2.68}}, "run_times": ["r²SCAN+rVV10 relaxation, perturbation theory with a field and Allen–Feldman sums in our DFT code (97 atoms): 806 s on 16 vCPUs (AMD EPYC)."]}